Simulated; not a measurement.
{"formula": "Ba2Au3SnSb4", "space_group": "P-4m2", "property": "Mössbauer parameters", "of": {"nucleus": "119Sn"}, "method": {"name": "r²SCAN+rVV10", "program": "dft", "known_error": "In our tests its isomer shifts missed 27 measured ones by 0.12 mm/s on average, and its splittings were typically a quarter off, and too large for tin(II)."}, "notes": ["The parameters are for atoms at rest. Velocities are for the γ ray of 23.87 keV. The splitting has the sign of eQVzz, for the excited level's tabulated quadrupole moment Q of −132 mb (Stone, IAEA, INDC(NDS)-0833, 2021).", "The isomer shift is against CaSnO₃ or SnO₂, from the density at the nucleus by a straight line that is fitted to the measured shifts of 27 sites. How well it ranks similar crystals hasn't been tested.", "Spin–orbit coupling is left out, which can move the gradients at and beside Au, Sn and Sb. In our tests it moved some heavy elements' by next to nothing, and Bi's in Bi₂Se₃ by over half."], "structure": {"cell": {"a": 5.116, "c": 10.628}, "sites": [["Ba", "2g", 0, 0.5, 0.2549], ["Au", "1a", 0, 0, 0], ["Au", "2g", 0, 0.5, 0.6131], ["Sn", "1b", 0.5, 0.5, 0], ["Sb", "1c", 0.5, 0.5, 0.5], ["Sb", "1d", 0, 0, 0.5], ["Sb", "2g", 0, 0.5, 0.8707]], "relaxed_in": "r²SCAN+rVV10", "starting_structure": "a calculated one from the Alexandria database"}, "values": {"sites": {"Sn": {"isomer_shift_mm_per_s": 2.62, "quadrupole_splitting_mm_per_s": 1.48, "Vzz_1e21_V_per_m2": -17.9, "asymmetry": 0, "Vzz_axis": "along c"}}}, "ground_state": {"method": "r²SCAN+rVV10", "program": "dft", "energy_above_hull_meV_per_atom": 87, "magnetic_order": "none"}, "notes_on_the_results": {"notes": ["By Löwdin's projections, Sn's valence shell holds 1.53 s and 2.48 p electrons, of which the p orbital along the axis of Vzz holds 0.97 electrons, and the two across it 0.76 each on average. These counts move charge from anions to cations, so they compare only between sites with like neighbours, and to about 0.03 electron. In our tests such counts followed large changes of a gradient, but not always those of about 10%. In a few test crystals an s electron was worth about +3.6 mm/s of shift, and a p electron −0.4."]}, "run_times": {"this_property": ["r²SCAN+rVV10 single point with electric field gradients, 2 runs (10 atoms): 12 s (648 k-points) and 42 s (1,440 k-points) on 16 vCPUs.", "r²SCAN+rVV10 single point (10 atoms, 300 k-points): 1.8 min on 4 vCPUs (Intel Xeon).", "Together these used 22 vCPU-minutes."]}}